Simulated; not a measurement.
{"formula": "CeYC2Br2", "space_group": "Cm", "property": "relaxed structure and formation energy", "method": {"name": "r²SCAN+rVV10", "program": "dft", "known_error": "On layered crystals in our tests, it missed measured formation enthalpies by 0.08 eV per atom and volumes by 1.9% on average. Its competing phases and elements may have used any of our builds. Put on one zero, their energies agreed within 0.13 meV per atom in nine of ten, but about one magnetic run in fifty ended in another state."}, "notes": ["The hull is built from a list of measured and predicted phases of these elements, in the same method. Most of those were relaxed by a learned potential and then loosely by DFT, which in a few left the potential's cell as it was.", "In our tests the cohesive energies of 22 transition metals missed by 0.4 eV per atom on average, and a compound carries its elements' errors in proportion.", "The states at the Fermi level are averaged over about 0.1 eV.", "A label such as C1 counts that element's sites, in the structure's order.", "Our list of phases has no other structure of this formula, so none was compared.", "r²SCAN leaves the 4f electron of trivalent Ce at the Fermi level, which can make an insulator a metal. A partly filled 4f shell has several states in r²SCAN, and a calculation can end in one that is up to 0.1 eV per atom above the lowest.", "Without a U, r²SCAN+rVV10 can turn an insulating oxide or halide with moments into a metal.", "r²SCAN+rVV10 can give a metal moments that are too large, or that the real one lacks, and can choose the wrong order.", "The moment on Ce is the spin alone, without the orbital moment, which opposes the spin and is usually larger."], "caution": "Some of these results are doubtful; see the notes after them.", "structure": {"cell": {"a": 7.148, "b": 3.834, "c": 9.932, "beta": 94.25}, "sites": [["Ce", "2a", 0, 0, 0], ["Y", "2a", 0.2915, 0, 0.2982], ["C", "2a", 0.5721, 0, 0.1926], ["C", "2a", 0.7221, 0, 0.1212], ["Br", "2a", 0.313, 0, 0.8016], ["Br", "2a", 0.9676, 0, 0.4845]], "relaxed_in": "r²SCAN+rVV10", "before_relaxation": {"source": "a calculated one from the Open Quantum Materials Database", "space_group": "Cm", "cell": {"a": 7.299, "b": 3.913, "c": 11.176, "beta": 94}, "sites": [["Ce", "2a", 0, 0, 0], ["Y", "2a", 0.2909, 0, 0.268], ["C", "2a", 0.5713, 0, 0.1762], ["C", "2a", 0.719, 0, 0.1139], ["Br", "2a", 0.3185, 0, 0.8214], ["Br", "2a", 0.9645, 0, 0.4327]]}}, "values": {"formation_energy_eV_per_atom": -1.273, "energy_above_hull_meV_per_atom": 14, "cohesive_energy_eV_per_atom": 5.79, "band_gap_eV": 0.0, "states_at_fermi_level_per_eV_per_atom": 0.39, "unenhanced_sommerfeld_coefficient_mJ_per_K2_per_mol_of_atoms": 0.92, "density_g_per_cm3": 5.05, "volume_Å3_per_atom": 22.62, "magnetic_order": "ferromagnetic", "kind_of_order_is_decided_in_this_method": false, "net_moment_μB_per_formula_unit": 0.96, "dimensions_of_bonding": 2, "is_polar": true, "nearest_neighbours_Å": {"C–C": 1.33, "Y–C": 2.33, "Ce–C": 2.4, "Y–Br": 2.89, "Ce–Br": 2.99}, "neighbours": {"Ce": "5 C (1 at 2.40, 2 at 2.71 and 2 at 2.73 Å) and 3 Br (2 at 2.99 and 1 at 3.09 Å)", "Y": "5 C (1 at 2.33, 2 at 2.62 and 2 at 2.64 Å) and 3 Br (2 at 2.89 and 1 at 3.07 Å)", "C1": "1 C at 1.33 Å, 3 Y (1 at 2.33 and 2 at 2.64 Å) and 2 Ce at 2.73 Å", "C2": "1 C at 1.33 Å, 3 Ce (1 at 2.40 and 2 at 2.71 Å) and 2 Y at 2.62 Å", "Br1": "3 Ce (2 at 2.99 and 1 at 3.09 Å)", "Br2": "3 Y (2 at 2.89 and 1 at 3.07 Å)"}, "shortest_distances_of_other_pairs_Å": {"Ce–Y": 3.49, "Ce–Ce": 3.83, "Y–Y": 3.83}, "lowest_mixture_of_other_formulas": [{"formula": "YCBr", "space_group": "C2/m", "share_of_atoms": 0.5, "formation_energy_eV_per_atom": -1.306, "structure_is_from": "the Materials Project"}, {"formula": "Ce3C2Br3", "space_group": "C222_1", "share_of_atoms": 0.444, "formation_energy_eV_per_atom": -1.427, "structure_is_from": "the Materials Project"}, {"formula": "C", "share_of_atoms": 0.056}], "energy_above_that_mixture_meV_per_atom": 14}, "notes_on_the_results": {"notes": ["DFT reaches this structure both by itself and after a learned potential has taken the relaxation's first steps. No distortion of lower symmetry was looked for, except any that an order of spins or orbitals brings, so the crystal may be unstable against one.", "Another state ties with parallel spins, which are shown by convention.", "The crystal's relaxation moved far from the starting structure.", "Through its 5 C and 3 Br, Ce shares faces with 2 Ce and 1 Y, and edges with 4 Ce and 4 Y. Through its 5 C and 3 Br, Y shares faces with 1 Ce and 2 Y, and edges with 4 Ce and 4 Y.", "The strongest bonds, judged by their lengths, form layers, and the shortest contact between those is Br–Br at 3.86 Å.", "The formation energy is relative to fcc Ce, hcp Y (ferromagnetic in r²SCAN+rVV10, unlike the real metal; the moments lower that metal by about 40 meV per Y atom), graphite and solid Br₂.", "The magnetic order is undecided, since the lowest states are too close to rank with confidence."]}, "run_times": {"relaxation_and_ground_state": ["The learned potential PET-MAD, first guess at the structure, which DFT may not use (6 atoms): 12 s on 4 vCPUs (Intel Xeon).", "r²SCAN+rVV10 single point, 4 runs (6 atoms): from 12 s (243 k-points, light settings) to 27 s (240 k-points, spin-polarised, light settings) on 4 vCPUs (Intel Xeon), summing to 87 s.", "r²SCAN+rVV10 single point, 10 runs (spin-polarised, light settings): from 12 s (6 atoms, 243 k-points) to 63 s (12 atoms, 120 k-points) on 16 vCPUs (Intel Xeon), summing to 5.1 min.", "r²SCAN+rVV10 relaxation, 6 runs (spin-polarised): from 13 s (6 atoms, 98 k-points, 6 steps) to 1.8 min (6 atoms, 960 k-points, 8 steps) on 16 vCPUs, summing to 5.9 min.", "r²SCAN+rVV10 single point (6 atoms, 60 k-points, spin-polarised): 2.1 min on 4 vCPUs (Intel Xeon).", "r²SCAN+rVV10 single point, 8 runs (spin-polarised, light settings): from 38 s (12 atoms, 120 k-points) to 2.1 min (24 atoms, 75 k-points) on 16 vCPUs (Intel Xeon), summing to 11 min.", "r²SCAN+rVV10 relaxation (24 atoms, 240 k-points, spin-polarised, 5 steps): 25 min on 16 vCPUs (Intel Xeon).", "r²SCAN+rVV10 single point with band energies (6 atoms, 960 k-points, bands at 465 k-points, spin-polarised): 59 s on 16 vCPUs (Intel Xeon).", "Together these used 13 vCPU-hours."]}}